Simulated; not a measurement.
{"formula": "RbTmO2", "space_group": "R-3m", "property": "point defect", "of": {"defect": "V on Tm's site"}, "method": {"name": "r²SCAN supercell at one k-point, searched from several starting structures in PBEsol, relaxed in VASP, given its energies by single points in our DFT code, corrected for its size, and set against HSE06's band edges", "program": "VASP 6.6.1 for the supercells' structures, with our DFT code for their energies, our DFT code for the band edges and the permittivity, and pydefect 0.10.1 for the correction", "known_error": "Twenty-nine levels of Ti to Cu, nearly all in tetrahedral semiconductors, were 0.2 eV from measured ones on average, but both in gaps of over 3.5 eV were 0.8 too high; formation energies were 0.5 eV off for Schottky and Frenkel pairs, nearly all in halides, and a like calculation of neutral oxygen vacancies was 0.8 eV off. All those tests but the oxygen vacancies' had VASP's energies for the supercells, and not our DFT code's. The cells weren't relaxed again in our DFT code, which would usually change the energies only slightly. A capture's relaxation and emission peak are more sensitive to that."}, "notes": ["Charges from +2 to −2 were calculated, in a supercell of 48 atoms whose images lie 9.6 Å apart. There, at one mean-value k-point, away from Γ, VASP relaxed 26 defect structures with PBEsol, and then, with r²SCAN, the best at each charge that the defect held. A relaxation stops, often at its first step in the second functional, once it is predicted to gain under 4 meV more in the first or 8 meV in the second, and that gain is counted. One that runs out of steps may have up to 50 meV left. The size correction (after Kumagai and Oba) uses a static permittivity of 9.8 to 15.9 by axis.", "Aligned by the mean electrostatic potential, HSE06's valence-band top lies 0.73 eV below r²SCAN's, and its conduction-band bottom 0.29 eV above r²SCAN's, whose gap is 4.14 eV with the supercell's settings. The 4f electrons of Tm are held in the core, so any band edge, level or trapping that they would bring is left out. Unless it is said below, a deep level stays put while those edges move, so its depth changes by that edge's shift.", "Where V has a partly filled d or f shell, its levels are less sure, since r²SCAN misplaces such a shell.", "The remaining notes are on the crystal's structure and ground state.", "Tm is calculated as trivalent, with its 4f electrons held in the core, so their moment and levels are left out. Its PAW file is pslibrary's, regenerated with an added f projector that was set by agreement with VASP.", "Tm's empty 4f level may really lie below the conduction band, and narrow the gap.", "The gap in r²SCAN is usually too narrow, unless a real 4f level lies inside it."], "caution": "Some of these results are doubtful; see the notes after them.", "values": {"host_band_gap_eV": 5.16, "stable_charges": [2, 1, 0, -1], "transition_levels": [{"charges": "+2/+1", "above_valence_band_eV": 2.13, "below_conduction_band_eV": 3.03}, {"charges": "+1/0", "above_valence_band_eV": 2.89, "below_conduction_band_eV": 2.26}, {"charges": "0/-1", "above_valence_band_eV": 3.88, "below_conduction_band_eV": 1.28}], "formation_energy_with_fermi_level_at_valence_band_top_eV": {"+2": -2.72, "+1": -0.59, "0": 2.31, "-1": 6.18}, "formation_energy_with_fermi_level_in_mid_gap_eV": 1.99, "growth_for_these_energies": {"favours_the_defect": "most", "chemical_potentials_from_elements_at_0_K_eV": {"V": -1.92, "Tm": -3.71}, "in_equilibrium_with": ["elemental Rb", "solid Tm₂O₃ from the Materials Project", "solid Rb₃VO₄ from Alexandria"]}, "unpaired_electrons_outside_4f_shells": {"+2": 0, "+1": 1, "0": 2, "-1": 3}, "capture_of_a_carrier": {"charge_before": 0, "captures": "hole", "zero_phonon_line_eV": 2.89, "relaxation_energy_eV": 1.05, "mean_phonon_energy_meV": 55, "huang_rhys_factor": 18.9, "classical_barrier_to_nonradiative_capture_eV": 0.82, "emission_peak_if_radiative_eV": 1.85, "emission_width_at_300_K_eV": 0.64}}, "structure": {"cell": {"a": 3.413, "c": 19.455}, "sites": [["Rb", "3a", 0, 0, 0], ["Tm", "3b", 0, 0, 0.5], ["O", "6c", 0, 0, 0.2244]], "relaxed_in": "r²SCAN", "starting_structure": "a measured one from the Crystallography Open Database"}, "ground_state": {"method": "r²SCAN", "program": "our DFT code", "energy_above_hull_meV_per_atom": 0, "magnetic_order_without_4f_moments": "none"}, "notes_on_the_results": {"notes": ["The formation energies and levels are from single points in our DFT code with r²SCAN, at the same k-point, on the structures that VASP relaxed: the perfect cell's and the defect's at charges of +2, +1, 0, −1 and −2. The elements' energies are our DFT code's too, as the chemical potentials are. The structures, the spins, the orbitals that decide which states count and the relaxation that follows a capture are VASP's. So are r²SCAN's own gap and band edges above, and the energy by which the perfect crystal traps a carrier, which therefore compares only roughly with the energies here. Our DFT code holds the 4f electrons of Tm in the core too, with an f projector that was set by agreement with VASP.", "At a charge of +2, it has 6 O at 1.93 to 1.98 Å, where Tm had 6 O at 2.27 Å. At a charge of +1, with one unpaired electron and 90% of the atoms' spin on one V, it has 6 O at 1.94 to 2.11 Å, where Tm had 6 O at 2.27 Å. At a charge of 0, with two unpaired electrons and 96% of the atoms' spin on one V, it has 6 O at 2.10 to 2.24 Å, where Tm had 6 O at 2.27 Å. At a charge of −1, with three unpaired electrons and 96% of the atoms' spin on one V, it has 6 O at 2.28 Å, where Tm had 6 O at 2.27 Å.", "At a charge of 0 the defect can capture a hole from the valence-band top, which frees 2.89 eV. The atoms then move, by 1.7 amu^½ Å in mass-weighted distance, and give 1.05 eV to phonons, so the emission peaks at 1.85 eV. Of that relaxation, 0.45 eV is the correction for the cell's size, mostly for the ions' polarisation beyond it. The motion and its forces are only those within the cell. By the forces that set off that motion, the phonons' mean energy is 55 meV, and so the Huang–Rhys factor is 19. That makes the band 0.57 eV wide at half its height in the cold, and 0.64 eV at 300 K. The two states' parabolas cross 0.82 eV up, which is the classical barrier to capture without light. Any error in HSE06's gap passes into these energies. Stiff modes rule the phonons' mean energy, so the Huang–Rhys factor is a lower bound. This isn't the light of a transition within V's own d or f shells, which wasn't calculated. The hole is taken from its band's edge, though by this method it first traps itself in this crystal, by 0.49 eV, which would lower the zero-phonon line by as much. In our tests in GaN, this method's emission peaks were 0.15 to 0.9 eV too low.", "With the Fermi level at the valence-band top, the formation energy is 13.76 eV at a charge of −2. By these runs that charge is never stable, and in a larger cell the defect may not keep it.", "O₂ is taken as no richer than at 1000 K and 1 bar, and all else is at 0 K. With the Fermi level less than 1.36 eV above the valence-band top its energy is below zero, so it would form until it had pushed the Fermi level back.", "Only the nearest neighbours are listed, so longer bonds may be left out. HSE06 often makes so wide a gap too narrow, by a few tenths of an eV or, in the widest, by over 2 eV, so levels may lie further from one edge or both than is given, and one just inside the true gap may be missed. The edges' error also passes into the formation energies of charged states, and of those with a shallow or localised carrier.", "Another form of this crystal is 2 meV per atom lower, so this one may be unstable to a distortion that this supercell can't hold."]}, "run_times": {"this_property": ["Our DFT code, r²SCAN single point (4 atoms, 196 k-points): 5 s on 4 vCPUs (Intel Xeon).", "Our DFT code, HSE06 single point with band energies (4 atoms, 100 k-points, bands at 1 k-point): 30 s on 16 vCPUs (Intel Xeon).", "Our DFT code, r²SCAN single point with band energies (4 atoms, 432 k-points, bands at 4 k-points): 6 s on 4 vCPUs (Intel Xeon).", "Our DFT code, r²SCAN DFPT Γ-point phonons, permittivity and Born charges with their ground state (4 atoms, 196 k-points, 256-point k-mesh for the field's response in a reduced basis, 672-point k-mesh for the sum of the electric susceptibility): 2.7 min on 4 vCPUs (Intel Xeon).", "pydefect, finite-size charge corrections, 26 runs: 2 to 4 s each on 4 vCPUs (AMD EPYC), summing to 62 s.", "Our DFT code, r²SCAN single point, 6 runs (48 atoms, 1 k-point): from 8 s (charged cell) to 14 s (spin-polarised) on 16 vCPUs (Intel Xeon), summing to 67 s.", "Its runs, timed or not, include those on the perfect crystal, and any on an element, but not those behind its hull of competing phases."]}}